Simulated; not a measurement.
{"formula": "Sr3Sc2HfAs6", "space_group": "C2/m", "property": "optical response and colour of a metal", "method": {"name": "r²SCAN+rVV10", "program": "dft", "known_error": "In our tests on 21 metals, its reflectance near 633 nm missed the measured one by 4 percentage points in the median, but by 19 to 28 in copper, TiN and AuAl₂, and in an earlier test by 38 in VN."}, "notes": ["The spectrum is that of independent particles, without local fields or spin–orbit coupling. The free electrons' damping isn't calculated, but taken as 0.1 eV. The transitions between bands are smeared by 0.1 eV, and their lifetimes, which would smooth peaks and dips, are left out.", "A reflectance is a flat surface's at normal incidence, and the colour is that of its mirror reflection in daylight. They and ε are means over polarisations. The film is free-standing and has that mean ε, and the sunlight is AM1.5G. The sphere is far smaller than the wavelength, and a value for a range is a mean over photon energy.", "The lowest plasmon is taken as the first energy at which ε₁ rises through zero with an ε₂ under 2, or under 5 if that zero is sharp. The strongest peak of energy loss can lie far higher. Over 8 eV ε₁ often grazes zero, so the plasmon can be many eV wide, and another zero could have counted. Its energy hasn't been tested against measurement."], "structure": {"cell": {"a": 7.01, "b": 12.158, "c": 7.375, "beta": 108.54}, "sites": [["Sr", "2a", 0, 0, 0], ["Sr", "4g", 0, 0.332, 0], ["Sc", "4h", 0, 0.1664, 0.5], ["Hf", "2d", 0, 0.5, 0.5], ["As", "4i", 0.241, 0, 0.7097], ["As", "8j", 0.2341, 0.3355, 0.7091]], "relaxed_in": "r²SCAN+rVV10", "starting_structure": "a calculated one from the Alexandria database"}, "values": {"unscreened_plasma_energy_of_free_electrons_eV": 3.13, "least_unscreened_plasma_energy_over_polarisations_eV": 2.48, "polarisation_of_plasmon_and_onset": "in the direction in which the crystal conducts best", "lowest_plasmon_eV": 15.22, "interband_onset_eV": null, "reflectance_percent": {"450 nm": 31, "550 nm": 34, "633 nm": 35, "650 nm": 35}, "permittivity_at_633_nm": {"ε1": 3.9, "ε2": 9.0}, "interband_ε2": {"0.5 eV": 11, "0.75 eV": 20, "1 eV": 10, "1.25 eV": 8.2, "1.5 eV": 11, "2 eV": 8.9, "3 eV": 5.7, "5 eV": 8.9}, "colour_CIELAB": {"L*": 65, "a*": -2, "b*": 5, "C*": 5}, "sunlight_absorbed_by_an_opaque_piece_percent": 61, "daylight_through_a_10_nm_film_percent": 45, "width_of_hyperbolic_range_eV": 0.0, "absorption_of_a_small_sphere_in_water_um2_per_um3": {"400 to 700 nm": 19, "700 to 1350 nm": 9.9}, "mean_interband_ε2_from_800_to_2500_nm": 13}, "ground_state": {"method": "r²SCAN+rVV10", "program": "dft", "energy_above_hull_meV_per_atom": 84, "magnetic_order": "none"}, "notes_on_the_results": {"notes": ["The free electrons' plasma energy is 3.13 eV (3.4 along a, 3.4 along b and 2.5 perpendicular to the ab plane). The plasmon is given for light polarised in the direction in which the crystal conducts best. That polarisation's ε₁ first rises through zero at 1.19 eV, but with an ε₂ of 6.7 that is too damped to count as a plasmon. The lowest zero that is sharp, or has little loss, is the plasmon at 15.22 eV.", "Up to 8 eV, the mean ε₂ of the transitions between bands has local peaks of 21 at 0.7 eV, 11 at 1.5 eV and 9.1 at 5.0 eV. For light polarised in the direction in which the crystal conducts best, the ε₂ of the transitions between bands is already over 1 at 0.3 eV, the lowest energy that is looked at, so no onset is given. A clear window, in which it stays under 1 just above the plasmon, is looked for only where the plasmon lies under 5 eV.", "At 633 nm, depending on the polarisation, the reflectance runs from 33 to 36%, a contrast of 2 points by the unrounded values.", "Between 0.5 and 5 eV, a small sphere of it in water absorbs with its most prominent peak at 2.84 eV, where its cross-section for each volume is 25 μm² per μm³ and ε is 1.5 + 6.4i for the polarisation that absorbs most. By 5 eV that cross-section has risen further, to 42. The sphere's plasmon needs ε₁ near −3.5 and a small ε₂.", "From 5.22 eV to 6.56 eV, ε₁ is negative for one polarisation and positive for another, and that is the widest of several such stretches. But to count as hyperbolic it has to be larger in size than ε₂ in both, and no such range is 0.05 eV wide. Within that stretch it comes nearest at 6.14 eV, where ε is −1.2 + 5.8i along b and 1.6 + 7.7i perpendicular to the ab plane."]}, "run_times": {"this_property": ["r²SCAN+rVV10 single point with independent-particle optics (12 atoms, 200 k-points, 100-point k-mesh for the optics, 198 bands, k·p interpolation between the k-points): 87 s on 16 vCPUs (Intel Xeon)."]}}